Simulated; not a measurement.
{"film": "amorphous ZrO₂", "gas": "Ar", "method": "Plane-wave PAW DFT in VASP 6.6.1, at Γ, in fixed periodic cells with one neutral molecule or atom of the gas. The learned potential PET-MAD-S 1.6, with D3, proposed the sites and paths, and chose the optimiser's steps. Any structure here was then relaxed on r²SCAN+rVV10's own forces, with a cutoff of 400 eV and VASP's standard PAW datasets for most non-metals. Those settings also gave the vibrations, and leave multiple bonds such as N₂'s about 1% too long. Energies are single points at those structures, with more accurate datasets and a cutoff of 600 eV, in r²SCAN+rVV10, rev-vdW-DF2, PBE0-D3(BJ) and r²SCAN. The last lacks long-range dispersion, and any of them may prefer another site or path than the first's. Spin is assumed to be absent. Energies have no zero-point or thermal term, unless they say so.", "cells": "The film is modelled by 6 periodic cells, with no surface, which were chosen from 12 for a low energy and a wide gap. First the learned potential PET-MAD-S 1.6 quenched them from the melt at a median of about 70 K/ps, with springs to keep hot anions from pairing. r²SCAN, in an earlier build of our DFT code, then aged each by keeping whichever of over 100 local disturbances lowered it, and r²SCAN+rVV10 relaxed it to zero stress. This case tried 5 of them, with their atoms relaxed again in VASP.", "check_against_measurements": "This case has no verdict of its own. r²SCAN+rVV10's medians, with zero-point energy, were compared with measurements by marks that were set beforehand. For He, Ne, H₂, O₂, Ar and N₂ in plain, melt-quenched amorphous SiO₂ they're 0.07 eV from silica glass's heats of solution on average, and five bind too strongly. That passes the mark of 0.1 eV, but is 64% of their mean size, so it shows little more than that they're small. SiO₂ of ordinary density that was built by bond switching does the same.", "known_errors": "These are in r²SCAN+rVV10, with percentages of the values' mean size. A case's cells scatter by 0.12 eV (33%) on average, as a standard deviation, so a median of five is itself rough. In cells of 22 films, nearly all of light elements, eight k-points, relaxing at the final settings, or single points in a second code (our DFT code) each moved the value by at most 0.006 eV (under 2%) on average, as did eight copies of the cell with one molecule, in the learned potential. A harder search from another seed found a site more than 0.05 eV lower in 1 of 30 cells, by 0.38 eV (57% of that one).", "film_alone": {"atoms_in_a_cell": {"O": 72, "Zr": 36}, "density_g_per_cm3": 5.53, "median_gap_at_Γ_eV": {"r²SCAN+rVV10": 4.04, "rev-vdW-DF2": 3.6, "PBE0-D3(BJ)": 5.9, "r²SCAN": 4.06}}, "definitions": "A cell's energy of solution is that of moving one molecule or atom from the vacuum to the lowest site found in that cell, and is negative where it binds. The gas has to stay whole, with no new covalent bond, though it may bind to a metal's ion, and H₂O, NH₃, HF and H₂ to any cation. The potential relaxed it from dozens of starts in each cell, and r²SCAN+rVV10 from the lowest few of those. A real film also has rare sites that cells so small lack, which could hold the first of a gas more tightly. The gas's vibrations are harmonic, with the film held. One whose force constant is negative or under 0.05 eV/Å² is listed as soft, and is raised to that wherever it's used. The film's strain energy is that of its atoms as they stand, with the gas taken away, minus the relaxed film's. Two of the film's atoms count as bonded up to 0.33 Å beyond their covalent radii's sum, but not a metal to a metal, Si or Ge, nor two cations that only share an edge. A bond is listed as broken or made only if their distance also changes by more than 0.5 Å.", "cells_with_a_value": 5, "median_energy_of_solution_eV": {"r²SCAN+rVV10": 1.25, "rev-vdW-DF2": 1.35, "PBE0-D3(BJ)": 1.25, "r²SCAN": 1.6}, "methods_with_dispersion_agree": {"on_the_sign": true, "spread_eV": 0.1, "as_a_percent_of_r²SCAN+rVV10's": 8}, "r²SCAN+rVV10's_median_with_the_gas's_zero-point_energy_eV": 1.28, "by_cell": {"cell 1": {"energy_above_the_free_gas_eV": {"r²SCAN+rVV10": 1.84, "rev-vdW-DF2": 1.93, "PBE0-D3(BJ)": 1.96, "r²SCAN": 2.19}, "r²SCAN+rVV10": {"zero-point_energy_above_the_free_gas's_eV": 0.03, "gas's_wavenumbers_per_cm": [130, 160, 250], "nearest_contacts_Å": "Ar···O 2.69, Ar···O 2.78, Ar···O 2.84, Ar···Zr 2.85, Ar···O 2.87, Ar···Zr 2.88", "gas's_Bader_charge": -0.04, "from_its_centre_to_the_untouched_film's_nearest_atom_Å": 1.65, "film's_largest_move_Å": "O 1.46", "film's_strain_energy_eV": 1.11, "part_of_that_which_stays_once_the_film_is_relaxed_without_the_gas_eV": 0.16, "film's_bonds_changed": {"broken": {"Zr–O": 3}, "made": {"Zr–O": 4}}, "film's_atoms_within_4_Å_of_that_centre": "O -1.34 -0.77 -2.20; O 1.07 1.01 -2.37; O 2.29 -1.46 0.84; Zr 0.47 -2.15 1.81; O -1.30 -1.18 2.27; Zr -0.94 1.31 -2.39; O 0.98 -0.31 2.71; O -2.46 1.17 -1.06; O 0.95 2.12 1.88; O 2.69 1.33 -0.07; Zr -0.74 0.81 2.80; O -0.14 2.90 -1.01; Zr -2.88 -0.93 -0.86; Zr 2.58 0.53 1.79; O -1.59 2.30 1.52; O 0.26 -3.19 -0.11; O 1.50 -1.97 -2.18; Zr 1.91 2.73 -1.37; O -3.48 0.13 1.01; Zr -0.18 3.77 0.99; Zr 2.79 -2.65 -0.69; Zr 2.37 -0.32 -3.17"}}, "cell 2": {"energy_above_the_free_gas_eV": {"r²SCAN+rVV10": 1.12, "rev-vdW-DF2": 1.21, "PBE0-D3(BJ)": 1.2, "r²SCAN": 1.46}, "r²SCAN+rVV10": {"zero-point_energy_above_the_free_gas's_eV": 0.03, "gas's_wavenumbers_per_cm": [150, 160, 210], "nearest_contacts_Å": "Ar···O 2.64, Ar···O 2.71, Ar···O 2.74, Ar···O 2.87, Ar···O 2.91, Ar···O 2.96", "gas's_Bader_charge": -0.04, "from_its_centre_to_the_untouched_film's_nearest_atom_Å": 2.11, "film's_largest_move_Å": "O 0.63", "film's_strain_energy_eV": 0.53, "film's_bonds_changed": {"made": {"Zr–O": 1}}, "film's_atoms_within_4_Å_of_that_centre": "O -1.44 -1.73 -1.37; O -0.45 2.43 1.12; O 0.98 -0.88 2.40; O 1.60 1.92 -1.40; O 2.84 -0.60 -0.19; O 1.08 -0.72 -2.66; O -2.84 -0.35 0.96; Zr -2.04 1.43 1.86; Zr 0.28 3.26 -0.62; Zr -1.04 -0.94 -3.07; Zr 2.84 -0.48 1.90; Zr -2.38 -2.49 0.24; O -2.53 0.60 -2.39; O 2.88 1.69 1.29; O -0.52 -3.48 0.67; Zr 0.29 -2.74 2.44; O 1.34 -3.14 -1.58; Zr 2.79 -1.72 -1.93; O -1.27 3.12 -1.85; O -0.34 1.02 -3.70; O -1.61 -2.05 2.85; Zr 3.61 1.36 -0.85; Zr -3.84 0.53 -0.83; Zr 1.73 1.08 -3.41"}}, "cell 3": {"energy_above_the_free_gas_eV": {"r²SCAN+rVV10": 1.31, "rev-vdW-DF2": 1.44, "PBE0-D3(BJ)": 1.25, "r²SCAN": 1.63}, "r²SCAN+rVV10": {"zero-point_energy_above_the_free_gas's_eV": 0.04, "gas's_wavenumbers_per_cm": [150, 170, 250], "nearest_contacts_Å": "Ar···O 2.62, Ar···O 2.70, Ar···O 2.70, Ar···O 2.77, Ar···O 2.79, Ar···O 2.83", "gas's_Bader_charge": -0.03, "from_its_centre_to_the_untouched_film's_nearest_atom_Å": 2.13, "film's_largest_move_Å": "O 0.51", "film's_strain_energy_eV": 0.48, "film's_bonds_changed": "none", "film's_atoms_within_4_Å_of_that_centre": "O -1.08 -1.02 -2.16; O -1.00 0.83 2.36; O -0.75 -2.55 0.48; O 0.68 2.68 0.10; O 2.36 0.64 1.33; O 2.20 -1.76 -0.32; Zr 2.34 1.53 -0.65; O -2.11 2.06 0.19; O 0.61 1.79 -2.46; Zr 0.69 1.99 2.37; Zr -0.96 2.80 -1.30; Zr -2.28 -2.12 -0.98; Zr -0.04 -0.11 -3.51; Zr 1.01 -3.42 -0.01; O -3.52 -0.40 -0.65; O 3.19 0.28 -1.91; Zr 3.25 -1.31 1.70; O -2.48 1.95 -2.42"}}, "cell 4": {"energy_above_the_free_gas_eV": {"r²SCAN+rVV10": 1.25, "rev-vdW-DF2": 1.35, "PBE0-D3(BJ)": 1.28, "r²SCAN": 1.6}, "r²SCAN+rVV10": {"zero-point_energy_above_the_free_gas's_eV": 0.04, "gas's_wavenumbers_per_cm": [120, 200, 270], "nearest_contacts_Å": "Ar···O 2.50, Ar···O 2.72, Ar···O 2.75, Ar···Zr 2.78, Ar···O 2.80, Ar···O 2.84", "gas's_Bader_charge": -0.03, "from_its_centre_to_the_untouched_film's_nearest_atom_Å": 2.31, "film's_largest_move_Å": "O 0.31", "film's_strain_energy_eV": 0.35, "film's_bonds_changed": {"made": {"Zr–O": 1}}, "film's_atoms_within_4_Å_of_that_centre": "O 2.42 0.56 0.27; O -2.56 0.89 0.19; O 0.87 -2.10 1.54; Zr -2.41 -1.23 0.65; O -2.07 -0.94 -1.63; O -1.54 -0.47 2.33; O 0.01 0.54 -2.79; Zr -1.94 1.19 -1.85; O -0.63 2.67 -1.04; O 2.37 -1.78 -0.79; O -0.94 2.69 1.72; O -1.35 -3.03 0.49; Zr 2.74 -1.18 1.59; Zr 0.77 -3.42 -0.10; Zr -0.04 -1.33 3.38; Zr 0.84 2.57 -2.43; Zr 3.34 0.01 -1.44; O -0.51 -3.11 -1.84; Zr -0.84 -1.56 -3.30; O 0.40 0.73 3.65; O 1.90 3.25 -0.57; Zr -2.35 1.61 2.55; Zr 0.25 3.88 0.71"}}, "cell 5": {"energy_above_the_free_gas_eV": {"r²SCAN+rVV10": 1.16, "rev-vdW-DF2": 1.28, "PBE0-D3(BJ)": 1.21, "r²SCAN": 1.49}, "r²SCAN+rVV10": {"zero-point_energy_above_the_free_gas's_eV": 0.04, "gas's_wavenumbers_per_cm": [120, 190, 260], "nearest_contacts_Å": "Ar···O 2.59, Ar···O 2.69, Ar···O 2.73, Ar···Zr 2.75, Ar···O 2.75, Ar···O 2.90", "gas's_Bader_charge": -0.03, "from_its_centre_to_the_untouched_film's_nearest_atom_Å": 2.24, "film's_largest_move_Å": "O 0.37", "film's_strain_energy_eV": 0.38, "film's_bonds_changed": "none", "film's_atoms_within_4_Å_of_that_centre": "O 2.06 0.89 -1.29; O 1.46 -2.25 0.24; O -2.70 0.19 -0.30; Zr -2.13 -0.32 1.70; O -0.18 -0.88 2.60; O -1.57 1.70 1.74; O -1.20 -2.50 -1.00; Zr -1.90 2.37 -0.20; O 0.17 3.04 -0.19; Zr 2.69 -1.10 -1.23; O -1.20 2.17 -2.07; O 2.55 0.47 1.97; Zr 0.78 2.41 -2.14; O 1.24 -1.91 -2.54; Zr -2.67 -1.25 -1.89; O -1.15 -0.74 -3.27; Zr 0.59 -3.50 -1.29; Zr 3.27 1.90 0.20; Zr 1.55 -0.12 3.56"}}}, "run_times": ["r²SCAN+rVV10 relaxation and vibrations of the free gas, in VASP (1 atoms): 98 s on 16 vCPUs (Intel Xeon).", "single points in r²SCAN+rVV10, then rev-vdW-DF2, then r²SCAN, then PBE0-D3(BJ), in VASP, 16 runs (1 to 109 atoms): 177 to 5,860 s each on 16 vCPUs (AMD EPYC, Intel Xeon).", "r²SCAN+rVV10 relaxation of the film alone, in VASP, 14 runs (108 atoms): 256 to 1,722 s each on 16 vCPUs (AMD EPYC, Intel Xeon).", "the search for sites and paths with the learned potential PET-MAD-S 1.6, 5 runs (109 atoms): 6,016 to 11,364 s each on 16 vCPUs (AMD EPYC, Intel Xeon).", "r²SCAN+rVV10 relaxation of the gas at a site, in VASP, 10 runs (109 atoms): 272 to 623 s each on 16 vCPUs (AMD EPYC, Intel Xeon).", "r²SCAN+rVV10 search for the saddle at a top, in VASP, 39 runs (109 atoms): 603 to 3,703 s each on 16 vCPUs (AMD EPYC, Intel Xeon).", "r²SCAN+rVV10 relaxations from both sides of the highest top, in VASP, 5 runs (109 atoms): 2,192 to 3,561 s each on 16 vCPUs (AMD EPYC, Intel Xeon).", "single points in r²SCAN+rVV10, in VASP, 10 runs (108 atoms): 286 to 706 s each on 16 vCPUs (AMD EPYC, Intel Xeon).", "r²SCAN+rVV10 vibrations of the gas in the held film, in VASP, 10 runs (109 atoms): 485 to 1,686 s each on 16 vCPUs (AMD EPYC, Intel Xeon)."]}